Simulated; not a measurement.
{"formula": "Ag2PtO4", "space_group": "C2/m", "property": "magnetic ground state among collinear orders", "method": {"name": "r²SCAN", "program": "dft", "known_error": "On oxides and halides that come out as metals without a U in our tests, it told rightly whether a magnet has a net moment or is an antiferromagnet in 25 of 44, and gave moments to 32 of 38 that have no magnetic order. Its competing phases and elements may have used any of our builds. Put on one zero, their energies agreed within 0.13 meV per atom in nine of ten, but about one magnetic run in fifty ended in another state."}, "notes": ["The moments are spins alone, and a site's is that within a sphere whose radius is about 0.4 of its atom's shortest bond.", "A label such as O1 counts that element's sites, in the structure's order.", "The values with spin–orbit coupling rest on a further run, with no atom moved and the spins started along c. All the others leave it out.", "Without a U, r²SCAN can turn an insulating oxide or halide with moments into a metal.", "The magnetic orders were compared without spin–orbit coupling, which is strong on Pt, and can change which is lowest.", "r²SCAN can give a metal moments that are too large, or that the real one lacks, and can choose the wrong order."], "caution": "Some of these results are doubtful; see the notes after them.", "structure": {"cell": {"a": 10.785, "b": 3.082, "c": 6.018, "beta": 115.51}, "sites": [["Ag", "4i", 0.3545, 0, 0.3772], ["Pt", "2a", 0, 0, 0], ["O", "4i", 0.1302, 0, 0.3386], ["O", "4i", 0.3981, 0, 0.0575]], "relaxed_in": "r²SCAN", "starting_structure": "a calculated one from the Alexandria database"}, "values": {"magnetic_order": "ferromagnetic", "kind_of_order_is_decided_in_this_method": false, "net_moment_μB_per_formula_unit": 2.0, "magnetisation_T": 0.26, "site_moments_μB": {"Ag": 0.21, "Pt": 0.35, "O1": 0.44, "O2": 0.08}, "spin_polarisation_at_fermi_level_percent": -82, "whole_band_gap_of_the_insulating_spin_eV": 1.88, "with_spin_orbit": {"sizes_of_spin_moments_μB": {"Ag": 0.21, "Pt": 0.33, "O": {"from": 0.08, "to": 0.42}}, "net_spin_moment_μB_per_formula_unit": 1.93}, "without_it_on_the_same_k_points": {"sizes_of_spin_moments_μB": {"Ag": 0.21, "Pt": 0.35, "O": {"from": 0.08, "to": 0.44}}, "net_spin_moment_μB_per_formula_unit": 2.0}, "list_of_orders": [{"order": "parallel spins", "energy_meV_per_magnetic_atom": 0}, {"order": "spins opposed in all of the Ag–Ag pairs at 2.84 Å, none of the Pt–Pt pairs at 3.08 Å, all at 5.61 Å and all at 6.02 Å", "energy_meV_per_magnetic_atom": 3.7}, {"order": "spins opposed in none of the Pt–Pt pairs at 3.08 Å, all at 5.61 Å and none at 6.02 Å (0.1 μB on Ag)", "energy_meV_per_magnetic_atom": 11.2}]}, "ground_state": {"method": "r²SCAN", "program": "dft", "energy_above_hull_meV_per_atom": 96}, "notes_on_the_results": {"notes": ["By their coarse meshes of k-points, the list's energies can be several meV off.", "The polarisation is averaged over about 0.1 eV, and is negative since it favours the minority spin.", "The magnetic order is undecided, since the lowest states are too close to rank with confidence. One of them has opposed spins and no net moment, and the values are for another.", "This is the lowest state found from 15 collinear starts. The list's distances and energies, per Ag or Pt atom, are from rougher runs with fewer k-points, on the structure relaxed from parallel spins. With the two compared states relaxed and with the full k-points, the best other state lies 2.0 meV per Ag or Pt atom higher. The list leaves out further states, from +12.6 up.", "It is a half-metal, with its gap in the majority spin. The polarisation's average reaches an edge of that gap, so the polarisation isn't a half-metal's 100% in the other spin, and the crystal may only be near one.", "Spin–orbit coupling takes the ground state's density of states at the Fermi level from 0.19 to 0.25 per eV per atom."]}}